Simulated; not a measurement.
{"formula": "C26H20N2", "space_group": "C2", "property": "Bader charges", "method": {"name": "r²SCAN+rVV10, with Bader's analysis of the density", "program": "our DFT code", "known_error": "In our tests on over 100 crystals, our DFT code's and VASP's mean charges of an element differed by 0.01 e in the median, and by about 0.3 e at most, in perchlorates, where our DFT code's match a calculation with all the electrons."}, "notes": ["Sites are numbered by element in the order of the structure's list, and are given only where an element's atoms differ by 0.05 e or more.", "A Bader charge is not an oxidation state: in a salt it's usually smaller, and in an alloy it also counts how the atoms share the space.", "Our own script averages the atoms' charges, and gives any maximum of the density on a bond between two like atoms of a non-metal or metalloid to those atoms."], "caution": "The crystal's structure or ground state is in some doubt; see the notes after the results.", "values": {"mean_charges_e": {"C": 0.06, "H": 0.05, "N": -1.29}, "charges_of_unlike_sites_e": {"C1": -0.01, "C2": -0.05, "C3": 0.76, "C4": -0.05, "C5": -0.05, "C6": -0.04, "C7": -0.01, "C8": -0.04, "C9": 0.4, "C10": -0.04, "C11": -0.04, "C12": -0.03, "C13": -0.01, "C14": -0.05, "H1": 0.11, "H2": 0.07, "H3": 0.06, "H4": 0.07, "H5": 0.04, "H6": 0.02, "H7": 0.05, "H8": 0.02, "H9": 0.03, "H10": 0.04}, "mean_basin_volumes_Å3": {"C": 10.6, "H": 6.6, "N": 15.0}}, "structure": {"cell": {"a": 19.692, "b": 8.742, "c": 5.22, "beta": 101.27}, "sites": [["C", "2a", 0, 0, 0], ["C", "2a", 0, 0.1608, 0], ["C", "4c", 0.0278, 0.411, 0.1238], ["C", "4c", 0.0414, 0.2494, 0.1968], ["C", "4c", 0.0425, 0.9269, 0.2148], ["C", "4c", 0.0804, 0.0137, 0.4138], ["C", "4c", 0.0809, 0.175, 0.408], ["C", "4c", 0.106, 0.6404, 0.6497], ["C", "4c", 0.1089, 0.5447, 0.4365], ["C", "4c", 0.1645, 0.666, 0.8402], ["C", "4c", 0.1723, 0.476, 0.4218], ["C", "4c", 0.2087, 0.1312, 0.9706], ["C", "4c", 0.2282, 0.5997, 0.8247], ["C", "4c", 0.2306, 0.5031, 0.6136], ["H", "4c", 0.0443, 0.8028, 0.2206], ["H", "4c", 0.057, 0.6921, 0.6663], ["H", "4c", 0.1112, 0.9558, 0.5803], ["H", "4c", 0.1124, 0.2375, 0.5667], ["H", "4c", 0.1608, 0.7395, 1.0049], ["H", "4c", 0.1622, 0.0829, 0.0232], ["H", "4c", 0.1758, 0.4042, 0.2556], ["H", "4c", 0.2009, 0.2543, 0.9394], ["H", "4c", 0.2145, 0.0838, 0.7824], ["H", "4c", 0.2208, 0.9487, 0.4016], ["N", "4c", 0.0518, 0.5362, 0.2315]], "relaxed_in": "r²SCAN+rVV10", "starting_structure": "a measured one from the Crystallography Open Database"}, "ground_state": {"method": "r²SCAN+rVV10", "program": "our DFT code", "energy_above_hull_meV_per_atom": 180, "magnetic_order": "none"}, "notes_on_the_results": {"notes": ["The remaining notes are on the crystal's structure and ground state.", "Its volume ends 8% smaller and its cell's c ends 6% shorter than in the measured structure from which it began. The calculation leaves out thermal and zero-point expansion.", "In our tests on crystals of molecules, so narrow a gap in r²SCAN+rVV10 was typically 25 to 40% narrower than HSE06's, which may itself be too narrow."]}, "run_times": {"this_property": ["Our DFT code, r²SCAN+rVV10 single point with Bader charges (48 atoms, 105 k-points): 31 s on 16 vCPUs (AMD EPYC)."]}}